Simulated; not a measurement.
{"formula": "RbLuO2", "space_group": "R-3m", "property": "point defect", "of": {"defect": "O vacancy"}, "method": {"name": "HSE06 supercell at one k-point, with the atoms held where r²SCAN left them after a search in PBEsol, and corrected for its size", "program": "VASP 6.6.1, with our DFT code for the band gap and the permittivities, and pydefect 0.10.1 for the correction", "known_error": "Seven anion vacancies' levels were 0.5 eV from measured ones on average."}, "notes": ["Charges from +2 to 0 were calculated, in a supercell of 48 atoms whose images lie 9.6 Å apart. There, at one mean-value k-point, away from Γ, VASP relaxed five defect structures with PBEsol, and then, with r²SCAN, the best at each charge that the defect held. A relaxation stops, often at its first step in the second functional, once it is predicted to gain under 4 meV more in the first or 8 meV in the second, and that gain is counted. One that runs out of steps may have up to 50 meV left. The size correction (after Kumagai and Oba) uses a static permittivity of 9.8 to 16.7 by axis.", "The remaining notes are on the crystal's structure and ground state.", "The gap in r²SCAN is typically 20 to 30% too narrow, by our tests."], "caution": "Some of these results are doubtful; see the notes after them.", "values": {"host_band_gap_eV": 5.02, "stable_charges": [2, 1, 0], "further_charges_may_be_stable": true, "transition_levels": [{"charges": "+2/+1", "above_valence_band_eV": 2.48, "below_conduction_band_eV": 2.54}, {"charges": "+1/0", "above_valence_band_eV": 3.85, "below_conduction_band_eV": 1.17}]}, "structure": {"cell": {"a": 3.4, "c": 19.464}, "sites": [["Rb", "3a", 0, 0, 0], ["Lu", "3b", 0, 0, 0.5], ["O", "6c", 0, 0, 0.2246]], "relaxed_in": "r²SCAN", "starting_structure": "a measured one from the Crystallography Open Database"}, "ground_state": {"method": "r²SCAN", "program": "our DFT code", "energy_above_hull_meV_per_atom": 0, "magnetic_order": "none"}, "notes_on_the_results": {"notes": ["VASP then ran HSE06 on three of the defect's structures and on the perfect cell, with the atoms held. Those are the states that were stable in r²SCAN or might become so, and the hybrid hasn't tested any other charge. The valence-band top is the perfect cell's highest level, moved by r²SCAN's step from its k-point to the true top, and the gap of 5.0 eV is HSE06's by our DFT code.", "As the Fermi level rises through the gap, the defect's charge goes from +2 to +1, then 0. (+2/+1) lies 2.48 eV above the valence-band top and 2.54 eV below the conduction-band bottom. (+1/0) lies 3.85 eV above the valence-band top and 1.17 eV below the conduction-band bottom. No negative state was found to be stable in the gap.", "Counting from the valence-band top, the study from r²SCAN's energies, in the same gap, has (+2/+1) at 2.50 eV; (+1/0) at 3.94 eV.", "At a charge of +2, its 3 nearest Lu (at first 2.26 Å away) move about 0.25 Å outwards. At a charge of +1, with one unpaired electron and 76% of the atoms' spin on three Rb and three Lu, its 3 nearest Lu (at first 2.26 Å away) move about 0.1 Å outwards. At a charge of 0, its 3 nearest Lu (at first 2.26 Å away) move about 0.05 Å outwards.", "No run was made at a negative charge, since the search stops where PBEsol shows no level of the defect's own for more electrons, so such a state isn't ruled out.", "HSE06 often makes so wide a gap too narrow, by a few tenths of an eV or, in the widest, by over 2 eV, so levels may lie further from one edge or both than is given, and one just inside the true gap may be missed.", "Another form of this crystal is 2 meV per atom lower, so this one may be unstable to a distortion that this supercell can't hold."]}, "run_times": {"this_property": ["Our DFT code, r²SCAN single point (4 atoms, 196 k-points): 6 s on 4 vCPUs (Intel Xeon).", "Our DFT code, HSE06 single point with band energies (4 atoms, 100 k-points, bands at 1 k-point): 11 s on 16 vCPUs (Intel Xeon).", "Our DFT code, r²SCAN single point with band energies (4 atoms, 432 k-points, bands at 4 k-points): 5 s on 4 vCPUs (Intel Xeon).", "Our DFT code, r²SCAN DFPT Γ-point phonons, permittivity and Born charges with their ground state (4 atoms, 196 k-points, further k-points of its own for the field's response): 21 s on 4 vCPUs (AMD EPYC).", "pydefect, finite-size charge corrections, 7 runs: 1 to 3 s each on 4 vCPUs, summing to 15 s.", "Its runs, timed or not, include those on the perfect crystal, and the semilocal search for the defect's structures."]}}